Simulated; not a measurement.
{"material": "amorphous Zn₇₇In₂₃ oxide", "family": "amorphous oxide semiconductors", "design": {"base": "Zn", "second": "In", "second_percent": 23, "third": null, "third_percent": 0, "fourth": null, "fourth_percent": 0}, "nominal_atomic_percent": {"In": 10.87, "O": 52.72, "Zn": 36.41}, "method": "One cell of this glass, which learned potentials quenched from the melt and DFT then relaxed. One cell's values scatter about the glass's. Springs kept the hot anions from pairing. So fast a quench leaves more disorder than a real glass has, and the composition may really crystallise or unmix. VASP then calculated the cells in r²SCAN+rVV10 at one k-point, without spin. A cell counts as relaxed if no force is over 0.15 eV/Å. A learned potential proposes how the ions follow a strain or a field, and directions in which it slides are pinned. That can leave one cell's modulus a fifth too high. The moduli are Voigt's averages, an upper bound. Neighbours are counted within 1.32 times the cation's usual distance to its three nearest anions, and their means are over the cations. The mean bond length averages each kind of bond's median. The formation energy is from the elements' crystals and molecules, whose runs had their own cutoff and k-meshes, with no correction. The electrons' responses are plain r²SCAN's. The spectrum is of independent electrons on a finer mesh, with the empty bands raised by HSE06's shift. Tauc's line is fitted where α is 30,000 to 200,000 per cm, and no gap is given where it ends well below the cells' lowest transitions. The index is at 633 nm, from ε∞ in a finite field, with that spectrum's dispersion.", "check_against_measurements": {"summary": "Against measurements on dense films and bulk glasses of oxides and oxynitrides, this method's mean error, and its root-mean-square error in a change, were: density 1% low and 5% (45 cases); Young's modulus 18% low and 21% (29 cases); index 1% high and 3% (34 cases); dielectric constant κ 3% low and 37% (76 cases); Tauc gap 13% low and 23% (31 cases, and 1 with no value). Over amorphous materials of all sorts, they were 1% high and 2% for 50 bond lengths, and 1% high and 13% for 53 coordination numbers. No formation energy or thermal conductivity was compared.", "properties": {"density": {"bar": "met", "least_change_taken_as_resolved": "12%"}, "Young's modulus": {"bar": "missed, with an error in a change of 21% (23% among films), against a bar of 11% and 64% for predicting no change", "least_change_taken_as_resolved": "26%"}, "refractive index": {"bar": "missed, with an error in a change of 4.1% among films, against a bar of 3.5% and 19% for predicting no change", "least_change_taken_as_resolved": "7%"}, "dielectric constant κ": {"bar": "missed, with an error in a change of 37% (45% among films), against a bar of 15% and 90% for predicting no change", "least_change_taken_as_resolved": "57%"}, "mean bond length": {"bar": "missed, with an error in a change of 2.7% among films, against a bar of 2% and 22% for predicting no change", "least_change_taken_as_resolved": "4%"}, "mean coordination number": {"bar": "missed, with an error in a change of 13% (15% among films), against a bar of 10% and 69% for predicting no change", "least_change_taken_as_resolved": "17%"}}}, "atoms_in_the_cell": {"In": 10, "O": 51, "Zn": 36}, "density_g_per_cm3": 5.678, "youngs_modulus_gpa": 81.553, "mean_coordination": 4.217, "mean_bond_length_angstrom": 2.01, "formation_energy_ev_per_atom": -1.571, "bulk_modulus_gpa": 83.659, "shear_modulus_gpa": 30.486, "failures": [], "structure_from_the_learned_potential": {"cubic_cell_side_angstrom": 10.86, "positions_angstrom": {"In": [[2.258, 2.937, 10.218], [4.396, 5.017, 6.521], [10.214, 3.35, 8.006], [3.737, 10.058, 5.065], [1.194, 6.306, 8.035], [3.557, 5.859, 10.135], [6.52, 1.192, 3.593], [1.919, 0.701, 7.641], [8.776, 7.741, 10.499], [9.651, 6.931, 3.257]], "O": [[4.804, 5.057, 8.562], [2.455, 1.051, 5.522], [5.455, 7.983, 8.605], [2.06, 8.921, 4.597], [7.629, 7.414, 6.845], [6.303, 10.789, 8.557], [5.007, 8.644, 5.961], [2.572, 7.533, 9.288], [7.21, 2.829, 4.576], [7.677, 10.403, 6.121], [8.915, 5.273, 4.312], [1.638, 4.899, 9.611], [0.686, 6.316, 4.111], [3.585, 1.808, 9.034], [8.7, 2.146, 7.33], [7.474, 7.94, 3.62], [4.685, 7.046, 0.676], [1.852, 8.192, 1.602], [7.099, 9.151, 0.221], [5.816, 5.789, 5.153], [0.335, 3.109, 3.96], [1.149, 10.305, 9.717], [10.141, 6.6, 9.335], [5.442, 2.686, 7.012], [0.92, 2.289, 0.75], [0.367, 0.275, 2.888], [2.906, 6.541, 6.671], [4.517, 9.555, 3.03], [0.225, 7.965, 7.207], [9.377, 8.069, 1.551], [3.996, 9.928, 10.772], [0.8, 2.06, 8.739], [8.002, 10.748, 3.019], [8.944, 9.155, 8.91], [3.401, 10.129, 7.519], [7.299, 6.207, 10.272], [3.842, 4.021, 0.268], [6.62, 3.081, 10.277], [10.116, 8.79, 4.207], [0.119, 4.862, 6.883], [3.693, 3.97, 4.892], [6.206, 4.585, 2.285], [9.111, 0.669, 0.048], [9.492, 3.786, 9.925], [8.913, 2.745, 1.992], [0.111, 10.668, 6.848], [7.577, 4.813, 7.506], [0.071, 5.319, 1.599], [3.387, 6.337, 3.231], [5.196, 0.714, 5.122], [5.321, 1.524, 1.948]], "Zn": [[0.46, 9.103, 5.673], [1.102, 1.435, 4.203], [2.37, 6.965, 4.854], [0.056, 4.668, 4.959], [2.188, 8.953, 10.658], [7.296, 3.187, 6.444], [4.518, 10.749, 1.537], [9.296, 7.402, 7.663], [7.969, 3.94, 3.211], [6.453, 6.368, 8.31], [5.953, 7.693, 4.679], [3.727, 8.173, 7.643], [4.771, 4.966, 3.591], [7.755, 4.484, 9.429], [6.56, 9.068, 7.28], [0.859, 9.303, 2.886], [6.199, 0.812, 6.835], [7.729, 5.799, 5.73], [8.381, 9.498, 4.588], [10.72, 5.2, 10.586], [5.162, 3.032, 8.929], [4.409, 0.016, 9.102], [4.041, 2.245, 5.482], [10.829, 9.441, 8.532], [7.804, 10.554, 9.813], [5.413, 3.183, 1.02], [7.655, 9.071, 2.034], [9.212, 0.439, 6.791], [8.383, 2.473, 0.14], [0.143, 0.92, 10.486], [6.226, 5.921, 0.967], [3.773, 7.978, 2.245], [5.394, 8.538, 10.436], [1.601, 6.216, 2.315], [9.533, 0.813, 2.179], [0.009, 3.384, 2.087]]}}, "structure_relaxed_by_dft": {"cubic_cell_side_angstrom": 10.809, "positions_angstrom": {"In": [[2.239, 2.926, 10.18], [4.385, 4.94, 6.508], [10.114, 3.341, 7.976], [3.718, 10.012, 5.051], [1.203, 6.27, 8.003], [3.553, 5.839, 10.11], [6.516, 1.17, 3.6], [1.906, 0.712, 7.614], [8.745, 7.751, 10.425], [9.632, 6.867, 3.205]], "O": [[4.809, 5.053, 8.551], [2.428, 1.031, 5.501], [5.448, 7.972, 8.546], [2.064, 8.872, 4.548], [7.609, 7.403, 6.765], [6.26, 10.794, 8.509], [4.974, 8.585, 5.916], [2.572, 7.5, 9.246], [7.173, 2.82, 4.573], [7.61, 10.36, 6.071], [8.893, 5.238, 4.287], [1.634, 4.885, 9.588], [0.699, 6.274, 4.098], [3.553, 1.803, 8.982], [8.604, 2.107, 7.337], [7.426, 7.839, 3.563], [4.675, 7.022, 0.685], [1.839, 8.126, 1.576], [7.07, 9.126, 0.204], [5.786, 5.736, 5.151], [0.308, 3.064, 3.965], [1.162, 10.273, 9.652], [10.1, 6.577, 9.288], [5.375, 2.752, 6.963], [0.913, 2.266, 0.761], [0.363, 0.25, 2.849], [2.904, 6.474, 6.653], [4.538, 9.515, 3.033], [0.246, 7.92, 7.16], [9.361, 8.046, 1.528], [3.976, 9.888, 10.731], [0.773, 2.069, 8.698], [7.964, 10.665, 3.015], [8.898, 9.14, 8.818], [3.377, 10.076, 7.466], [7.275, 6.214, 10.228], [3.808, 4.007, 0.302], [6.587, 3.062, 10.235], [10.059, 8.714, 4.185], [0.105, 4.838, 6.866], [3.625, 3.966, 4.849], [6.204, 4.572, 2.283], [9.062, 0.643, 0.054], [9.44, 3.764, 9.907], [8.857, 2.703, 1.998], [0.116, 10.629, 6.792], [7.601, 4.817, 7.484], [0.047, 5.297, 1.624], [3.395, 6.31, 3.21], [5.161, 0.726, 5.104], [5.308, 1.532, 1.97]], "Zn": [[0.471, 9.062, 5.625], [1.067, 1.383, 4.196], [2.379, 6.918, 4.842], [0.06, 4.637, 4.947], [2.175, 8.913, 10.603], [7.258, 3.213, 6.423], [4.519, 10.709, 1.534], [9.263, 7.351, 7.602], [7.942, 3.919, 3.199], [6.434, 6.357, 8.242], [5.887, 7.63, 4.609], [3.711, 8.123, 7.592], [4.756, 4.924, 3.57], [7.709, 4.486, 9.42], [6.527, 9.045, 7.218], [0.828, 9.225, 2.847], [6.16, 0.86, 6.797], [7.702, 5.791, 5.67], [8.322, 9.397, 4.576], [10.66, 5.183, 10.555], [5.139, 3.016, 8.9], [4.378, 0.007, 9.057], [3.982, 2.239, 5.41], [10.799, 9.389, 8.474], [7.753, 10.534, 9.739], [5.387, 3.182, 1.035], [7.609, 9.015, 2.015], [9.15, 0.403, 6.791], [8.333, 2.447, 0.151], [0.128, 0.916, 10.421], [6.234, 5.934, 0.997], [3.759, 7.963, 2.235], [5.368, 8.502, 10.378], [1.621, 6.159, 2.31], [9.477, 0.776, 2.159], [0.005, 3.349, 2.094]]}}, "run_times": ["melt and quench on the learned potential PET-MAD-S 1.6 (with VASP's single points, to correct its pressure), 5 runs (95 to 104 atoms): 1,452 to 3,651 s each on 16 vCPUs (AMD EPYC, Intel Xeon).", "r²SCAN+rVV10 relaxation in VASP, 6 runs (95 to 104 atoms): 498 to 3,080 s each on 16 vCPUs (AMD EPYC, Intel Xeon).", "r²SCAN response to a field in VASP, 4 runs (95 to 104 atoms): 1,711 to 4,133 s each on 16 vCPUs (AMD EPYC, Intel Xeon).", "r²SCAN+rVV10 force constants in VASP, 4 runs (95 to 104 atoms): 1,394 to 1,632 s each on 16 vCPUs (AMD EPYC, Intel Xeon).", "r²SCAN+rVV10 elastic constants in VASP, 6 runs (95 to 104 atoms): 1,428 to 4,074 s each on 16 vCPUs (AMD EPYC).", "HSE06 levels in VASP, 4 runs (95 to 104 atoms): 246 to 515 s each on 16 vCPUs (AMD EPYC, Intel Xeon).", "r²SCAN optical spectrum in VASP, 4 runs (95 to 104 atoms): 1,636 to 2,552 s each on 16 vCPUs (AMD EPYC, Intel Xeon).", "r²SCAN response to a field in VASP (again, by damped steps, as the Born charges had missed their sum rule), 3 runs (97 to 104 atoms): 2,310 to 3,980 s each on 16 vCPUs (AMD EPYC, Intel Xeon).", "melt and quench on the learned potential PET-MAD-S 1.6 (97 atoms): 2,184 s on 16 vCPUs (Intel Xeon)."]}